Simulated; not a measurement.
{"formula": "InGaSn3", "space_group": "P2_1/m", "property": "Mössbauer parameters", "of": {"nucleus": "119Sn"}, "method": {"name": "r²SCAN", "program": "dft", "known_error": "In our tests its isomer shifts missed 27 measured ones by 0.12 mm/s on average, and its splittings were typically a quarter off, and too large for tin(II)."}, "notes": ["The parameters are for atoms at rest. Velocities are for the γ ray of 23.87 keV. The splitting has the sign of eQVzz, for the excited level's tabulated quadrupole moment Q of −132 mb (Stone, IAEA, INDC(NDS)-0833, 2021). A site's number counts its element's sites in the structure's order.", "The isomer shift is against CaSnO₃ or SnO₂, from the density at the nucleus by a straight line that is fitted to the measured shifts of 27 sites. How well it ranks similar crystals hasn't been tested.", "Spin–orbit coupling is left out, which can move the gradients at and beside In and Sn. In our tests it moved some heavy elements' by next to nothing, and Bi's in Bi₂Se₃ by over half.", "Where the asymmetry is near 1, the signs and Vzz's axis say little.", "The remaining notes are on the crystal's structure and ground state.", "r²SCAN puts grey tin, the reference for Sn, about 0.1 eV per atom too far below white tin, the metal (against the real difference in Mehl et al., arXiv:2010.07168). So a metal's formation energy can be about 0.1 eV too high for each Sn atom, as our fit to measured intermetallics also finds, with a wide scatter. That changes its energy above the hull only where elemental Sn is a competing phase."], "caution": "The crystal's structure or ground state is in some doubt; see the notes after the results.", "values": {"sites": {"Sn1": {"isomer_shift_mm_per_s": 2.5, "quadrupole_splitting_mm_per_s": -0.63, "Vzz_1e21_V_per_m2": 6.95, "asymmetry": 0.74, "Vzz_axis": "along a (towards a neighbouring Sn)"}, "Sn2": {"isomer_shift_mm_per_s": 2.6, "quadrupole_splitting_mm_per_s": -0.1, "Vzz_1e21_V_per_m2": 1.2, "asymmetry": 0.07, "Vzz_axis": "at 59° to its shortest bond (to Sn)"}, "Sn3": {"isomer_shift_mm_per_s": 2.55, "quadrupole_splitting_mm_per_s": -0.47, "Vzz_1e21_V_per_m2": 5.04, "asymmetry": 0.91, "Vzz_axis": "towards a neighbouring Ga"}}, "mean_isomer_shift_mm_per_s": 2.55}, "structure": {"cell": {"a": 6.686, "b": 4.199, "c": 9.621, "beta": 96.64}, "sites": [["In", "2e", 0.0963, 0.25, 0.3729], ["Ga", "2e", 0.3426, 0.25, 0.0918], ["Sn", "2e", 0.3884, 0.25, 0.7983], ["Sn", "2e", 0.6427, 0.25, 0.436], ["Sn", "2e", 0.9555, 0.25, 0.8757]], "relaxed_in": "r²SCAN", "starting_structure": "a calculated one from the Alexandria database"}, "ground_state": {"method": "r²SCAN", "program": "dft", "energy_above_hull_meV_per_atom": 136, "magnetic_order": "none"}, "notes_on_the_results": {"notes": ["At Sn2, a coarser mesh of k-points changes the quadrupole splitting by 0.01 mm/s.", "By Löwdin's projections, Sn1's valence shell holds 1.47 s and 2.38 p electrons, of which the p orbital along the axis of Vzz holds 0.75 electrons, and the two across it 0.82 each on average; Sn2's valence shell holds 1.53 s and 2.43 p electrons, of which the p orbital along the axis of Vzz holds 0.80 electrons, and the two across it 0.81 each on average; Sn3's valence shell holds 1.48 s and 2.38 p electrons, of which the p orbital along the axis of Vzz holds 0.75 electrons, and the two across it 0.81 each on average. These counts move charge from anions to cations, so they compare only between sites with like neighbours, and to about 0.03 electron. In our tests an imbalance of under 0.2 electron followed the gradient poorly. In a few test crystals an s electron was worth about +3.6 mm/s of shift, and a p electron −0.4.", "The remaining notes are on the crystal's structure and ground state.", "The crystal's relaxation moved far from the starting structure."]}, "run_times": {"this_property": ["r²SCAN single point with electric field gradients, 2 runs (10 atoms): 20 s (700 k-points) and 39 s (1,540 k-points) on 16 vCPUs (AMD EPYC).", "r²SCAN single point (10 atoms, 336 k-points): 23 s on 16 vCPUs (AMD EPYC).", "Together these used 22 vCPU-minutes."]}}